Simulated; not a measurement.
{"formula": "HgIn2Te4", "space_group": "I-42m", "property": "a first look at the mean thermal expansion and, from orthorhombic up, each axis's", "method": {"name": "quasi-harmonic phonons in a learned potential, starting from the crystal as relaxed in r²SCAN+rVV10", "program": "the learned potential PET-OMAD", "settings": {"potential": "PET-OMAD"}, "run_in": "PET-OMAD", "by_quantity": ["Grüneisen parameter: PET-OMAD, quasi-harmonic to first order, on a structure that the potential relaxed and DFT didn't, at 300 K", "heat capacity: PET-OMAD, quasi-harmonic to first order, at constant pressure, on a structure that the potential relaxed and DFT didn't, at 300 K", "linear thermal expansion: PET-OMAD, quasi-harmonic to first order, on a structure that the potential relaxed and DFT didn't, at 300 K; a mean over directions"], "in_general": "The potential, not DFT, relaxes the crystal, whose phonons are calculated with it pulled and pushed. Grüneisen's relation gives the expansion, at the volume of 0 K. A potential's phonons can change erratically with strain. Which axis expands most is often wrong. The potential gives the forces and stresses. Our own scripts relax the crystal and take its compliance and force constants by finite differences, phonopy interpolates those, and the scripts sum over the modes.", "caveats": ["In our test PET-OMAD ranked the axes rightly for only 11 of 22 crystals. It leaves out electrons, spins, defects, melting and other changes of phase, and any anharmonicity beyond the modes' shift with strain.", "This first-order formula was chosen here over the full quasi-harmonic one because it matched measured expansions better, and this crystal may have been among those compared.", "Two orderings of Hg and In have been reported. This is the one in I-42m, and the one in I-4 is calculated apart."]}, "caution": "Some of these results are doubtful; see the notes after them.", "values": {"mean_linear_thermal_expansion_at_300_K_by_a_learned_potential_in_10⁻⁶/K": 7.0, "mean_linear_thermal_expansion_from_300_to_1000_K_by_a_learned_potential_in_10⁻⁶/K": null, "mean_Grüneisen_parameter_at_300_K_by_a_learned_potential": 0.49, "thermal_pressure_coefficient_at_300_K_by_a_learned_potential_in_MPa/K": 0.58, "Reuss_bulk_modulus_at_300_K_by_a_learned_potential_in_GPa": null, "heat_capacity_at_constant_pressure_at_300_K_by_a_learned_potential_in_J/(K·mol_of_atoms)": 24.5, "thermal_expansion_along_a_at_300_K_by_a_learned_potential_in_10⁻⁶/K": 39.1, "thermal_expansion_along_b_at_300_K_by_a_learned_potential_in_10⁻⁶/K": 39.1, "thermal_expansion_along_c_at_300_K_by_a_learned_potential_in_10⁻⁶/K": -57.1}, "structure": {"cell": {"a": 6.217, "c": 12.663}, "sites": [["Hg", "2a", 0, 0, 0], ["In", "4d", 0, 0.5, 0.25], ["Te", "8i", 0.2794, 0.2794, 0.1131]], "relaxed_in": "r²SCAN+rVV10", "starting_structure": "a guess, made by ordering Hg and In as in a defect stannite, in the cell of an entry of the Crystallography Open Database"}, "notes_on_the_results": {"notes": ["Thermal expansion, quasi-harmonic to first order, in the learned potential PET-OMAD, which learned PBEsol. The potential itself relaxed the crystal, to 34.11 Å³ per atom, and every value here is for that structure, which DFT didn't relax. The phonons are on a dense mesh, with the crystal pulled and pushed a little. The axes are those of its cell in I-42m, with a = 6.17 and c = 12.56 Å. The values along them are very unsure: the length of our pulls alone can part two equivalent directions by 10 × 10⁻⁶/K, as it did when hcp Zr was treated as orthorhombic. In our test PET-OMAD ranked the axes rightly for only 11 of 22 crystals. It leaves out electrons, spins, defects, melting and other changes of phase, and any anharmonicity beyond the modes' shift with strain.", "At 300 K the mean linear coefficient is 7.0 × 10⁻⁶/K: 39.1 across c and −57.1 along c. The mean coefficient is 5.7 at 100 K and 6.8 at 200 K. By 400 K its length along an axis has changed by over 1.7%, beyond which this first-order theory isn't trusted. At face value, and if the crystal stays solid, it gives an average of 7.1 from 300 to 1000 K, which isn't counted as a result. The modes and the stiffness are kept as at 0 K, so a real crystal's coefficient usually rises further when hot.", "At 300 K the coefficient is the mean Grüneisen parameter, 0.49, times the heat capacity, 1.18 J/(K cm³), over three times the bulk modulus, 27.5 GPa by Reuss's bound, all at the volume that zero-point motion gives at 0 K. The first two multiply to the thermal pressure coefficient, by which the pressure rises at fixed volume: 0.58 MPa/K.", "The lowest third of the modes, at 38 cm⁻¹ on average and with 45% of their kinetic energy on Te, have a Grüneisen parameter of 0.29, and add 1.4 × 10⁻⁶/K to the mean coefficient. For the middle third (99 cm⁻¹, 77% on Te) those are 0.38 and 1.8, and for the highest (155 cm⁻¹, 49% on Te) 0.80 and 3.8.", "Modes with a negative Grüneisen parameter, which stiffen as the crystal swells, take 2.3 × 10⁻⁶/K from the mean coefficient, which is 25% of what the rest adds. They lie at 71 cm⁻¹ on average, with 56% of their kinetic energy on Te.", "If the cell were held, the thermal pressure would grow by 1.38 across c and −0.56 along c, in MPa/K. The compliances that turn that into strain, at the volume of 0 K, are S₁₁ + S₁₂ = 23.2, S₁₃ = −12.5 and S₃₃ = 40.1 per TPa.", "Zero-point motion changes the static crystal's volume by +0.17%, and warming to 300 K by a further +0.49%. The bulk modulus, 28.1 GPa in the static crystal, changes far more steeply with that than a crystal's usually does. So the 24.8 GPa that it comes to when warm isn't counted as a result, and the coefficients, which are divided by it, are less sure. The heat capacity at 300 K is 24.4 J/(K·mol of atoms) at constant volume, and 24.5 at constant pressure."], "on_the_method": {"caveats": ["The phonons are on a dense mesh, with the crystal pulled and pushed a little. The axes are those of its cell in I-42m, with a = 6.17 and c = 12.56 Å. The values along them are very unsure: the length of our pulls alone can part two equivalent directions by 10 × 10⁻⁶/K, as it did when hcp Zr was treated as orthorhombic."]}}, "run_times": {"this_calculation": ["The learned potential PET-OMAD, relaxation (7 atoms): 9 s on 4 vCPUs (AMD EPYC).", "The learned potential PET-OMAD, relaxation, and quasi-harmonic phonons in supercells (7-atom unit cell): 98 s on 4 vCPUs (AMD EPYC).", "Together these used 7.1 vCPU-minutes."]}}